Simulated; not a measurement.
{"formula": "CuRhF6", "space_group": "P-31c", "property": "refractive index and optical absorption", "method": {"name": "r²SCAN by independent particles, moved to HSE06's gap, without excitons, local fields, phonons or spin–orbit coupling", "program": "dft", "known_error": "We have no test on magnets, and in our tests on 54 other crystals with direct gaps over 1.2 eV, it missed the refractive index measured below the gap by 3% on average."}, "notes": ["The onsets share the error of HSE06's gap. In our tests on 44 magnetic insulators of 3d metals, HSE06 missed the measured gap, mostly an edge of absorption, by 0.7 eV on average, and was usually too wide.", "The remaining notes are on the crystal's structure and ground state.", "r²SCAN can choose the wrong magnetic order, or give one to a crystal that really has none."], "caution": "Some of these results are doubtful; see the notes after them.", "values": {"refractive_index_at_long_wavelengths": 3.51, "electronic_permittivity": 12.3, "refractive_index_at_589_nm": 0.61, "refractive_index_at_589_nm_by_polarisation": {"across c": 0.76, "along c": 0.28}, "birefringence_at_long_wavelengths": 0.609, "birefringence_at_589_nm": 0.48, "abbe_number": null, "onset_of_direct_absorption_at_1_per_μm_eV": 1.12, "onset_above_band_gap_eV": 0.02, "onset_of_direct_absorption_at_10_per_μm_eV": 1.18, "direct_absorption_at_589_nm_per_μm": 55, "efficiency_of_an_ideal_solar_cell_0.5_μm_thick_by_direct_absorption_percent": 29.7}, "structure": {"cell": {"a": 4.794, "c": 9.015}, "sites": [["Cu", "2c", "1/3", "2/3", 0.25], ["Rh", "2b", 0, 0, 0], ["F", "12i", 0.0075, 0.3353, 0.1245]], "relaxed_in": "r²SCAN", "starting_structure": "a calculated one from the Alexandria database"}, "ground_state": {"method": "r²SCAN", "program": "dft", "energy_above_hull_meV_per_atom": 9, "magnetic_order": "ferromagnetic"}, "notes_on_the_results": {"notes": ["Every transition is moved up by 0.82 eV, which makes the least direct gap 1.12 eV, as in HSE06. The band gap in HSE06 is 1.10 eV, and without phonons nothing is absorbed between the two.", "The transition across r²SCAN's least direct gap, at M, is weak: its Kane energy 2|p|²/m is 0.15 eV, as a mean over polarisations (0.01 across c and 0.45 along c). No transition at that point up to 3.0 eV higher has a mean Kane energy of 1 eV. But absorption is strong just above that gap, so the transition across the least direct gap doesn't describe the edge.", "The polarisations' onsets lie close together: their spread, from where one reaches 1 per μm to where all do, is 0.02 eV.", "Up to 8 eV, the mean ε₂, smoothed by 0.1 eV, has peaks of 46 at 1.3 eV, 2.7 at 4.2 eV, 2.6 at 5.4 eV and 3.9 at 7.1 eV.", "Light of 589 nm lies above the direct gap, so the index there is the real part of a complex one, which we haven't tested and which can change fast with the wavelength. The mean index doesn't rise from 656 nm to 486, where it is 0.82 and 0.00, so it has no Abbe number.", "Sunlight (AM1.5G) offers 44.3 mA/cm² above the band gap of 1.10 eV, of which a film 500 nm thick on a mirror, with no reflection at its front, absorbs 40.3. With only the radiative loss of a perfect absorber with that gap, a film's efficiency would be 29.7%. That is as uncertain as the absorption near the edge.", "The shift exceeds the gap that it corrects, so the strength of the absorption near the edge is uncertain. Where that absorption is strong, the index is uncertain too, even at long wavelengths. In a magnet one shift for all transitions is crude, and those within an ion's own shell, which colour many such crystals, are missing.", "The remaining notes are on the crystal's structure and ground state.", "The crystal lies 9 meV per atom above another structure of this formula, one from OQMD in space group R-3.", "Without a U, the gap in r²SCAN of a compound with moments on an open d shell can be several times too narrow.", "The ground state leaves out spin–orbit coupling, which is strong on Rh, and can change or remove the moments, and with them the order and any gap."]}, "run_times": {"this_property": ["HSE06 single point with band energies (16 atoms, 48 k-points, bands at 6 k-points, spin-polarised): 57 s on 16 vCPUs (AMD EPYC).", "r²SCAN single point with independent-particle optics (16 atoms, 256 k-points, 133 bands, k·p interpolation between the k-points, spin-polarised): 27 s on 16 vCPUs (AMD EPYC).", "r²SCAN single point with independent-particle optics (16 atoms, 256 k-points, 1 k-point for the optics, 29 empty bands, spin-polarised): 25 s on 16 vCPUs (AMD EPYC).", "Together these used 29 vCPU-minutes."]}}